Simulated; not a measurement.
{"material": "amorphous Hf₇₁Al₁₆Ta₈Zr₅ oxide", "nominal_atomic_percent": {"Al": 5.41, "Hf": 23.99, "O": 66.22, "Ta": 2.7, "Zr": 1.69}, "how_its_cells_were_made": "The learned potential PET-MAD-S 1.6 cooled 6 melts of about 100 atoms (starting temperature 3900 to 4400 K) at 86 to 97 K/ps, with its pressure corrected to DFT's, to 45% of their starting temperature, and then to 300 K in a few ps. VASP, in r²SCAN+rVV10 without spin, then relaxed each glass's atoms and volume at 0 K. Springs kept the hot anions from pairing. So fast a quench leaves more disorder than a real glass has, and the composition may really crystallise or unmix.", "cell": "Number 4 of 6. One cell's values scatter about the glass's.", "atoms_in_the_cell": {"Al": 5, "Hf": 24, "O": 67, "Ta": 3, "Zr": 2}, "structure": {"method": "A learned potential's quench, last relaxed in r²SCAN+rVV10 by our DFT code.", "cubic_cell_side_angstrom": 10.734, "positions_angstrom": {"Al": [[9.04, 9.23, 8.91], [3.12, 1.42, 0.07], [5.5, 2.5, 5.03], [2.05, 6.02, 2.78], [2.96, 0.69, 5.16]], "Hf": [[2.51, 7.85, 5.19], [5.54, 9.4, 5.38], [8.25, 4.57, 3.78], [8.73, 7.05, 5.98], [0.65, 7.23, 8.13], [6.51, 4.37, 7.8], [1.77, 4.07, 9.92], [10.07, 3.93, 7.01], [2.6, 4.72, 5.32], [0.43, 10.32, 10.42], [6.54, 2.01, 0.11], [10.04, 6.03, 0.52], [7.97, 0.72, 3.43], [4.05, 6.55, 8.1], [4.8, 7.38, 2.05], [2.43, 9.75, 2.55], [3.42, 2.61, 2.86], [10.4, 9.91, 6.31], [6.87, 6.9, 10.25], [7.96, 9.47, 0.95], [1.41, 1.64, 7.66], [4.96, 1.03, 8.13], [4.64, 4.53, 0.45], [0.09, 1.97, 4.73]], "O": [[3.49, 9.74, 4.75], [0.52, 3.37, 8.54], [3.17, 0.84, 1.77], [7.19, 0.63, 1.48], [4.66, 9.84, 8.52], [6.16, 0.17, 6.61], [9.04, 4.53, 1.96], [6.83, 7.81, 5.95], [2.91, 7.78, 3.03], [8.78, 10.41, 7.58], [6.18, 6.24, 8.46], [4.76, 7.44, 9.95], [9.55, 8.17, 7.52], [9.06, 9.87, 2.61], [2.3, 6.05, 7.04], [1.06, 9.11, 4.02], [0.41, 4.19, 0.7], [6.35, 8.36, 1.15], [5.85, 2.65, 6.81], [9.5, 8.63, 5.02], [4.32, 7.84, 6.44], [3.8, 8.98, 1.13], [8.28, 3.4, 7.72], [10.08, 1.84, 6.82], [5.95, 3.75, 9.71], [9.16, 10.45, 10.33], [2.66, 2.21, 9.19], [1.2, 8.52, 6.61], [1.93, 1.52, 3.84], [8.51, 5.81, 10.0], [10.21, 5.9, 6.95], [9.69, 3.72, 4.98], [9.32, 0.54, 4.98], [3.46, 5.79, 1.6], [1.21, 0.48, 5.84], [6.92, 1.32, 8.87], [5.36, 2.99, 1.57], [4.8, 1.15, 10.22], [1.31, 3.24, 6.06], [6.7, 10.2, 4.07], [9.04, 7.68, 1.29], [2.96, 3.19, 0.75], [7.6, 8.65, 9.68], [7.16, 2.52, 4.32], [0.57, 0.0, 8.36], [10.61, 8.45, 9.66], [2.12, 4.2, 3.3], [4.49, 1.26, 4.28], [5.49, 7.84, 3.88], [3.84, 6.17, 4.61], [0.56, 6.66, 2.04], [1.4, 6.25, 4.53], [5.97, 5.87, 1.06], [8.5, 2.64, 0.06], [2.54, 7.95, 8.9], [9.04, 6.4, 4.06], [3.36, 1.22, 6.84], [7.43, 5.33, 6.06], [0.83, 9.48, 1.49], [9.75, 2.01, 2.87], [4.19, 3.61, 4.59], [6.35, 5.3, 3.76], [4.85, 5.15, 6.7], [0.46, 1.56, 0.37], [3.49, 5.03, 9.46], [2.48, 10.53, 10.21], [0.72, 5.88, 9.69]], "Ta": [[5.68, 6.3, 5.2], [3.69, 9.04, 9.89], [9.95, 2.77, 1.14]], "Zr": [[7.92, 1.37, 7.12], [10.18, 8.17, 3.08]]}}, "density": {"method": "The volume that VASP's r²SCAN+rVV10 gave after the learned potential's quench.", "known_error": "It was 4% from the measured density (root mean square) in 45 oxide glasses and dense films.", "g_per_cm3": 8.35}, "thermal_conductivity": {"method": "Calculated by the harmonic theory of Allen and Feldman, in r²SCAN+rVV10 without spin, by our plane-wave PAW DFT code. That relaxed the cell's atoms again at its volume, to 0.003 eV/Å, and found its force constants by perturbation theory, at 500 eV and Γ. They were interpolated to 4×4×4 wavevectors, with the long-ranged forces of the Born charges. A mode's diffusivity sums its couplings to the others by the heat flux, and we gave that sum's delta function a Gaussian's standard deviation of 1.2 meV, which is four spacings of the lower half of the modes. The modes have Bose–Einstein statistics, and the structure is frozen at every temperature. Anharmonicity, the long free paths of sound waves, any electrons' heat and a film's interfaces are left out.", "known_error": "It usually reads low, and it failed its check on films. For about 55 bulk oxide glasses at room temperature, it gave a median 0.8 of the measured value, and 0.65 to 1.1 for eight in ten. About a quarter of those were measured as diffusivities, which we multiplied by our own heat capacities. For 19 oxide and nitride films the median was 0.8 too, but that range was 0.5 to 1.6, and it predicted the changes between one laboratory's films no better than assuming none. In–Zn and In–Ga–Zn oxides read 0.45 to 0.75, and no oxide of Hf or Zr could be checked. Other temperatures are nearly unchecked, and the cold values can be much lower still, as Si₃N₄'s was at 100 K.", "at_300_k_w_per_m_k": 0.803, "along_x_y_and_z_at_300_k_w_per_m_k": [0.802, 0.813, 0.793], "by_temperature_w_per_m_k": {"100 K": 0.38, "150 K": 0.53, "200 K": 0.649, "250 K": 0.738, "300 K": 0.803, "400 K": 0.886, "500 K": 0.933, "600 K": 0.961}}, "dielectric_response": {"method": "Perturbation theory in r²SCAN+rVV10 by our DFT code, on a shifted 2×2×2 mesh, with the ions' part from the harmonic modes at Γ. One soft mode can dominate that part in a cell.", "known_error": "These weren't themselves checked against measurements. In 356 oxide cells both constants were a median 2% above those of a method in VASP, whose static constant erred by about 25% against measured oxides. That one was 1.6 to 1.8 times too high for five of nine films with much La or Zr, and only 0.4 to 0.6 of the four highest measured constants, those of Nb₂O₅, SrTa₂O₆, LaLuO₃ and a bismuth borate.", "electronic_dielectric_constant": 4.2, "static_dielectric_constant": 17.6, "mean_born_charges_e": {"Al": 3.04, "Hf": 5.02, "O": -2.43, "Ta": 5.5, "Zr": 5.11}}, "run_times": ["r²SCAN+rVV10 relaxation, perturbation theory with a field and Allen–Feldman sums in our DFT code (101 atoms): 871 s on 16 vCPUs (AMD EPYC)."]}